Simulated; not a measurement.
{"material": "amorphous Co₅₇Ni₂₇B₁₆", "nominal_atomic_percent": {"B": 16.0, "Co": 57.0, "Ni": 27.0}, "how_its_cells_were_made": "The learned potential PET-OMat-S 1.0 cooled 4 melts of about 100 atoms (starting temperature 2600 to 2900 K) at 72 to 240 K/ps, with its pressure corrected to DFT's, to 45% of their starting temperature, and then to 300 K in a few ps. VASP, in r²SCAN at one k-point, with collinear spin from a ferromagnetic start, then relaxed each glass's atoms and volume at 0 K. So fast a quench leaves more disorder than a real glass has, and the composition may really crystallise or unmix.", "cell": "Number 1 of 4. One cell's values scatter about the glass's.", "atoms_in_the_cell": {"B": 16, "Co": 56, "Ni": 27}, "structure": {"method": "A learned potential's quench, relaxed in r²SCAN by VASP.", "cubic_cell_side_angstrom": 9.976, "positions_angstrom": {"B": [[9.85, 7.61, 9.64], [3.04, 6.58, 5.44], [6.04, 7.89, 0.13], [0.73, 2.87, 4.34], [7.55, 4.99, 0.51], [3.42, 4.82, 5.9], [1.73, 1.25, 9.96], [3.25, 0.56, 2.9], [6.58, 7.23, 8.4], [0.31, 3.72, 5.84], [7.06, 1.9, 1.16], [3.01, 0.49, 0.98], [4.71, 1.4, 3.62], [4.48, 5.51, 2.98], [3.73, 6.03, 9.64], [2.76, 6.41, 2.35]], "Co": [[6.26, 5.43, 2.14], [5.91, 3.45, 0.71], [4.73, 7.47, 6.12], [4.66, 1.55, 9.04], [7.58, 3.51, 2.49], [4.46, 7.14, 1.32], [9.82, 5.39, 9.97], [2.04, 4.81, 9.51], [6.4, 7.73, 4.36], [4.46, 7.68, 8.61], [2.41, 2.43, 8.3], [8.37, 8.81, 5.43], [2.46, 8.05, 6.9], [0.84, 7.03, 1.62], [7.77, 1.14, 5.39], [8.59, 3.22, 4.71], [4.52, 3.44, 6.81], [1.79, 1.11, 4.43], [1.54, 7.14, 3.99], [5.42, 5.59, 7.49], [3.08, 5.84, 7.64], [0.86, 9.34, 0.5], [5.76, 5.75, 9.77], [6.77, 9.83, 1.12], [5.19, 5.26, 4.93], [6.79, 1.47, 3.12], [0.14, 1.7, 6.22], [6.52, 8.74, 6.72], [0.63, 6.39, 8.04], [7.98, 5.21, 8.38], [4.15, 3.97, 9.04], [0.14, 1.28, 8.69], [8.36, 2.73, 7.36], [9.01, 5.13, 6.29], [7.89, 6.98, 0.06], [9.46, 1.12, 3.8], [8.65, 9.4, 9.55], [9.93, 7.21, 5.89], [8.93, 8.41, 1.6], [2.16, 7.45, 9.56], [5.96, 2.63, 4.95], [0.56, 8.9, 7.99], [7.78, 9.41, 3.34], [2.24, 3.12, 5.82], [0.73, 3.0, 0.31], [3.01, 2.71, 0.76], [6.1, 1.44, 7.1], [4.36, 9.73, 7.1], [4.83, 1.42, 1.6], [6.87, 4.17, 6.26], [2.92, 2.71, 3.22], [1.45, 5.44, 6.02], [5.07, 9.27, 2.82], [3.94, 1.56, 5.52], [0.14, 5.06, 4.06], [0.51, 9.12, 3.12]], "Ni": [[9.89, 3.13, 2.53], [7.35, 1.43, 9.24], [1.4, 1.18, 2.03], [5.69, 0.06, 4.96], [8.43, 3.31, 0.1], [8.4, 0.21, 7.38], [2.72, 8.67, 2.1], [7.56, 5.32, 4.18], [0.72, 9.32, 5.51], [8.49, 7.68, 7.82], [7.15, 6.55, 6.22], [3.2, 9.23, 4.76], [2.73, 9.79, 8.94], [6.77, 7.63, 2.07], [6.25, 9.43, 8.8], [4.06, 7.24, 3.77], [6.36, 3.48, 8.44], [1.48, 4.77, 1.94], [0.46, 3.86, 7.88], [2.14, 0.61, 6.81], [3.82, 4.83, 1.31], [8.95, 7.23, 3.7], [8.8, 5.55, 2.04], [4.5, 9.31, 0.44], [8.92, 1.1, 1.38], [2.85, 5.0, 3.97], [5.11, 3.52, 3.01]]}}, "density": {"method": "The volume that VASP's r²SCAN gave after the learned potential's quench.", "known_error": "Against 31 measured amorphous metals it was 3% high on average, and its root-mean-square error in a change was 9%.", "g_per_cm3": 8.46}}